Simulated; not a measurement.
{"formula": "CsGeBr3", "space_group": "R3m", "property": "relaxed structure and ground state", "method": {"name": "vdW-DF2", "program": "VASP 6.6.1", "in_general": "The crystal is relaxed with density functional theory in VASP, a plane-wave PAW code, using vdW-DF2, a nonlocal van der Waals functional, with spin. DFT starts from a learned potential's guess (PET-MAD or PET-OMat) where that lies near the starting structure, and from the starting structure too where the guess goes far. A few collinear magnetic orders are tried wherever a moment survives, and the relaxation keeps the starting symmetry unless such an order lowers it. All this is at 0 K, for perfectly ordered crystals, without zero-point energy, spin–orbit coupling or a Hubbard U. VASP gives the energies, forces and stresses, and our own optimiser moves the atoms and the cell, with the stress corrected for the finite cutoff."}, "structure": {"cell": {"a": 8.108, "c": 10.339}, "sites": [["Cs", "3a", 0, 0, 0], ["Ge", "3a", 0, 0, 0.4777], ["Br", "9b", 0.1634, 0.8366, 0.3481]], "relaxed_in": "vdW-DF2", "starting_structure": "a calculated one from the Materials Project", "before_relaxation": {"space_group": "R3m", "cell": {"a": 7.939, "c": 10.005}, "sites": [["Cs", "3a", 0, 0, 0], ["Ge", "3a", 0, 0, 0.4758], ["Br", "9b", 0.1589, 0.8411, 0.3452]]}}, "values": {"volume_Å3_per_atom": 39.24, "density_g_per_cm3": 3.77, "formation_energy_eV_per_atom": -1.237, "band_gap_eV": 1.55, "least_direct_gap_eV": 1.55, "magnetic_order": "none"}, "notes_on_the_results": {"notes": ["Relaxed CsGeBr₃: space group R3m, 5 atoms in the primitive cell, 39.24 Å³ per atom, 3.77 g/cm³", "Neighbours: Cs has 12 Br (6 at 4.06, 3 at 4.07 and 3 at 4.27 Å) [CsBr₁₂ cuboctahedron]. Ge has 6 Br (3 at 2.66 and 3 at 3.18 Å). Br has 2 Ge at 2.66 and 3.18 Å (169° apart) and 4 Cs (2 at 4.06, 1 at 4.07 and 1 at 4.27 Å).", "Formation energy: −1.237 eV per atom, from bcc Cs (space group Im-3m), Ge (space group Fd-3m) and solid Br₂ (space group Cmce).", "Magnetism: no moments survive from a start with parallel spins.", "Band gap (vdW-DF2): 1.55 eV, direct, at the zone-boundary point k = (0, 0, 1.5). Here k is in the reciprocal axes of the conventional cell."]}, "run_times": {"this_calculation": ["VASP, vdW-DF2 single point (5 atoms, 32 k-points, spin-polarised, light settings): 23 s on 16 vCPUs (Intel Xeon).", "The learned potential PET-OMat, finite-difference Hessian to precondition DFT's relaxation, 2 runs (5 atoms): 10 to 15 s each on 4 vCPUs (AMD EPYC).", "VASP, vdW-DF2 relaxation, 2 runs (5 atoms): 97 s (108 k-points, 4 steps) and 1.8 min (32 k-points, 5 steps) on 16 vCPUs.", "VASP, vdW-DF2 single point with band energies (5 atoms, 54 k-points, bands at 54 k-points): 53 s on 16 vCPUs (Intel Xeon).", "Together these used 76 vCPU-minutes."]}}